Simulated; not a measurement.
{"formula": "Y3Ga5O12", "space_group": "Ia-3d", "property": "point defect", "of": {"defect": "interstitial Y"}, "method": {"name": "r²SCAN supercell at one k-point, searched from several starting structures in PBEsol, corrected for its size, and set against HSE06's band edges", "program": "VASP 6.6.1, with our DFT code for the band edges and the permittivity, and pydefect 0.10.1 for the correction", "known_error": "This sort of defect wasn't checked systematically, but donors' levels deeper than 0.1 eV were 0.4 eV from measured ones on average, and anion vacancies' 0.6 eV; formation energies were 0.5 eV off for Schottky and Frenkel pairs, nearly all in halides, and a like calculation of neutral oxygen vacancies was 0.8 eV off."}, "notes": ["Charges from +3 to +1 were calculated, in a supercell of 80 atoms whose images lie 10.6 Å apart. There, at one mean-value k-point, away from Γ, VASP relaxed ten defect structures with PBEsol, and then, with r²SCAN, the best at each charge that the defect held. A relaxation stops, often at its first step in the second functional, once it is predicted to gain under 4 meV more in the first or 8 meV in the second, and that gain is counted. One that runs out of steps may have up to 50 meV left. The size correction (after Kumagai and Oba) uses a static permittivity of 12.5.", "The remaining notes are on the crystal's structure and ground state.", "The gap in r²SCAN is typically 20 to 30% too narrow, by our tests."], "caution": "Some of these results are doubtful; see the notes after them.", "structure": {"cell": {"a": 12.282}, "sites": [["Y", "24c", 0.125, 0, 0.25], ["Ga", "16a", 0, 0, 0], ["Ga", "24d", 0.375, 0, 0.25], ["O", "96h", 0.0276, 0.0552, 0.6499]], "relaxed_in": "r²SCAN", "starting_structure": "a measured one from the Crystallography Open Database"}, "values": {"host_band_gap_eV": 5.35, "stable_charges": null, "transition_levels": [{"charges": "+3/+2", "above_valence_band_eV": null, "below_conduction_band_eV": null}, {"charges": "+2/+1", "above_valence_band_eV": null, "below_conduction_band_eV": null}, {"charges": "+1/0", "above_valence_band_eV": 5.32, "below_conduction_band_eV": 0.03, "kind": "shallow donor"}], "formation_energy_with_fermi_level_at_valence_band_top_eV": {"+3": -4.84, "+2": null, "+1": 3.23, "0": 8.55}, "formation_energy_with_fermi_level_in_mid_gap_eV": 3.18, "growth_for_these_energies": {"favours_the_defect": "most", "chemical_potentials_from_elements_at_0_K_eV": {"Y": -4.21}, "in_equilibrium_with": ["elemental Ga", "solid Y₂O₃ from the Materials Project"]}, "opposite_growth": {"chemical_potentials_from_elements_at_0_K_eV": {"Y": -8.46}, "in_equilibrium_with": ["O₂ gas at 1000 K and 1 bar", "solid Ga₂O₃ from the Materials Project"], "adds_to_formation_energy_eV": 4.25}, "unpaired_electrons": {"+3": 0, "+2": 1, "+1": 0}}, "ground_state": {"method": "r²SCAN", "program": "our DFT code", "energy_above_hull_meV_per_atom": 0, "magnetic_order": "none"}, "notes_on_the_results": {"notes": ["Aligned by the mean electrostatic potential, HSE06's valence-band top lies 0.77 eV below r²SCAN's, and its conduction-band bottom 0.32 eV above r²SCAN's, whose gap is 4.25 eV with the supercell's settings. Unless it is said below, a deep level stays put while those edges move, so its depth changes by that edge's shift.", "The charges' crossing (+3/+1) lies 4.03 eV above the valence-band top. The level (+1/0) is shallow: no supercell had that charge, and a hydrogen-like model with a calculated band mass of 0.35 free-electron masses binds it by roughly 0.03 eV.", "At a charge of +3, it has 5 O at 2.02 to 2.43 Å, and one Ga atom has moved 1.6 Å away from it. At a charge of +1, it has 5 O at 2.03 to 2.35 Å, and one Ga atom has moved 1.4 Å away from it. At a charge of +2 the defect has the localised electron. 34% of its orbital is on one Ga, with 34% in all on four O nearby. The Ga's 5 bonds to O, of 1.80 to 2.05 Å, lengthen by between 0.00 and 0.66 Å. The Ga moves 0.20 Å relative to those neighbours.", "From its element at 0 K, whatever else that would form, it costs 4.21 eV less.", "The following capture's numbers are only for information, and aren't settled, since the energy of one of its two charges isn't. At a charge of +2 the defect can capture a hole from the valence-band top, which frees 3.86 eV. The atoms then move, by 4.0 amu^½ Å in mass-weighted distance, and give 1.71 eV to phonons, so the emission peaks at 2.15 eV. Of that relaxation, 0.37 eV is the correction for the cell's size, mostly for the ions' polarisation beyond it. The motion and its forces are only those within the cell. By the forces that set off that motion, the phonons' mean energy is 57 meV, and so the Huang–Rhys factor is 30. That makes the band 0.73 eV wide at half its height in the cold, and 0.82 eV at 300 K. The two states' parabolas cross 0.67 eV up, which is the classical barrier to capture without light. Any error in HSE06's gap passes into these energies.", "No run was made at a charge of 0, so a deeper state there isn't ruled out. No run was made at a negative charge, since the search stops where PBEsol shows no level of the defect's own for more electrons, so such a state isn't ruled out.", "At a charge of +2 the electron is loosely trapped. In our tests such ones came out up to 1.1 eV deeper than in HSE06, so that charge's energy and levels aren't settled.", "These numbers aren't settled, and are only for information. The charges that came out stable are +3, +2, +1 and 0. With the Fermi level at the valence-band top, the formation energy came out at −0.98 eV at a charge of +2. A localised carrier's energy is from an orbital of the distorted cell without it, and moves with its band edge from r²SCAN to HSE06. Counted from the valence-band top, the runs put the level (+3/+2) at 3.86 eV and the level (+2/+1) at 4.21 eV.", "O₂ is taken as no richer than at 1000 K and 1 bar, and all else is at 0 K. With the Fermi level less than 1.61 eV above the valence-band top its energy is below zero, so it would form until it had pushed the Fermi level back.", "The size correction reaches 1.8 eV, so the energy at a charge of +3 is less sure. Only its likeliest places were calculated, so a lower one may have been missed. Only the nearest neighbours are listed, so longer bonds may be left out. Where Y has a partly filled d shell, its levels are less sure, since r²SCAN misplaces such a shell. HSE06 often makes so wide a gap too narrow, by a few tenths of an eV or, in the widest, by over 2 eV, so levels may lie further from one edge or both than is given, and one just inside the true gap may be missed. The edges' error also passes into the formation energies of charged states, and of those with a shallow or localised carrier."]}, "run_times": {"this_property": ["Our DFT code, r²SCAN single point (80 atoms, 3×3×3 k-mesh): 10 s on 16 vCPUs (AMD EPYC).", "Our DFT code, HSE06 single point (80 atoms, 2×2×2 k-mesh): 2.6 min on 32 vCPUs (AMD EPYC).", "Our DFT code, r²SCAN single point with band energies (80 atoms, 3×3×3 k-mesh, bands at 4 k-points): 16 s on 16 vCPUs (AMD EPYC).", "Our DFT code, r²SCAN DFPT Γ-point phonons, permittivity and Born charges with their ground state (80 atoms, 3×3×3 k-mesh, further k-points of its own for the field's response): 7.0 min on 16 vCPUs (AMD EPYC).", "pydefect, finite-size charge corrections, 20 runs: 2 to 3 s each on 4 vCPUs (AMD EPYC), summing to 47 s.", "Its runs, timed or not, include those on the perfect crystal, and any on an element, but not those behind its hull of competing phases."]}}